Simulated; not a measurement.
{"formula": "C5H9N2O8Sm", "space_group": "C222_1", "property": "orbital make-up of the electronic states", "method": {"name": "r²SCAN+rVV10, with Löwdin's projections of the states", "program": "our DFT code", "known_error": "In our tests on 61 crystals, our DFT code and VASP agreed within 0.05 eV on a centre and 1 point on a share nine times in ten, but another choice of orbitals often changes a share by 10 to 60% of itself, and typically moves a centre by 0.1 eV, or by 0.3 for an early metal's d and 0.7 for a metal's p."}, "notes": ["Our DFT code projects the states on free atoms' orbitals, made orthogonal by Löwdin's method, and our own script averages over energy, so counts and shares are approximate.", "A shell's centre is the mean energy of the middle 80% of its filled states, over all its element's atoms, and its marks are the means around their 10% and 90% points. Its count includes its share of the bonds, so a formally empty shell has one too.", "What a shell has below the lowest energy that is counted, as in the 2s bands of N, O and F, is left out, so its count can be short.", "Energies are from the valence-band top, and states are counted down to −12 eV. A shell may have gaps between its marks, so its centre is a mean and needn't be a level. Weight in a distant band can pull a mark far out, and the centre too.", "The shares of the highest filled and the lowest empty state are means over any states that are degenerate with them. Those within 0.3 eV can differ, since a flatter band nearby can outweigh that state.", "The rest of the states lies in shells that aren't named, such as most elements' outer s, or in no orbital, as between the atoms. Most metals' empty p shells aren't projected on, so their neighbours' counts and shares take in part of that weight.", "The d shell of Sm is wide enough to take in part of the neighbours' states, so its weight in the filled states can be too high.", "The remaining notes are on the crystal's structure and ground state.", "Sm is calculated as trivalent, with its 4f electrons held in the core, so their moment and levels are left out. Its PAW file is pslibrary's, regenerated with an added f projector that was set by agreement with VASP.", "Sm's empty 4f level may really lie below the conduction band, and narrow the gap.", "The gap in r²SCAN+rVV10 is usually too narrow, unless a real 4f level lies inside it."], "values": {"filled_shells": {"N 2p": {"electrons_per_atom": 4.1, "centre_eV": -5.23, "lower_mark_eV": -9.6, "upper_mark_eV": -0.6}, "H 1s": {"electrons_per_atom": 0.7, "centre_eV": -5.88, "lower_mark_eV": -9.4, "upper_mark_eV": -0.3}, "Sm 5d": {"electrons_per_atom": 1.2, "centre_eV": -3.75, "lower_mark_eV": -7.1, "upper_mark_eV": -0.6}, "C 2p": {"electrons_per_atom": 2.0, "centre_eV": -5.49, "lower_mark_eV": -8.5, "upper_mark_eV": -3.8}, "O 2p": {"electrons_per_atom": 4.7, "centre_eV": -2.52, "lower_mark_eV": -6.5, "upper_mark_eV": -0.2}}, "shares_within_0.3_eV_of_the_valence_band_top_percent": {"O 2p": 85, "H 1s": 9, "C 2p": 2, "N 2p": 1, "the rest": 3}, "shares_within_0.3_eV_of_the_conduction_band_bottom_percent": {"C 2p": 50, "N 2p": 21, "O 2p": 12, "Sm 5d": 8, "H 1s": 1, "the rest": 8}, "shares_of_the_highest_filled_state_percent": {"O 2p": 86, "H 1s": 7, "N 2p": 3, "C 2p": 1, "the rest": 3}, "shares_of_the_lowest_empty_state_percent": {"C 2p": 51, "N 2p": 36, "H 1s": 1, "O 2p": 1, "the rest": 10}}, "structure": {"cell": {"a": 6.688, "b": 18.752, "c": 8.468}, "sites": [["N", "8c", 0.1383, 0.0606, 0.1672], ["H", "4a", 0.7391, 0, 0], ["H", "4b", 0, 0.151, 0.25], ["H", "4b", 0, 0.8164, 0.25], ["H", "8c", 0.1562, 0.0066, 0.1725], ["H", "8c", 0.1783, 0.2121, 0.4595], ["H", "8c", 0.2341, 0.0907, 0.1014], ["Sm", "4b", 0, 0.3569, 0.25], ["C", "4a", 0.5739, 0, 0], ["C", "4b", 0, 0.0929, 0.25], ["C", "4b", 0, 0.8752, 0.25], ["C", "8c", 0.2236, 0.2578, 0.5339], ["O", "8c", 0.0157, 0.4496, 0.4337], ["O", "8c", 0.1631, 0.0935, 0.725], ["O", "8c", 0.1774, 0.319, 0.4867], ["O", "8c", 0.1823, 0.2548, 0.1589]], "relaxed_in": "r²SCAN+rVV10", "starting_structure": "a measured one from the Crystallography Open Database"}, "ground_state": {"method": "r²SCAN+rVV10", "program": "our DFT code", "energy_above_hull_meV_per_atom": 131, "magnetic_order_without_4f_moments": "none"}, "run_times": {"this_property": ["Our DFT code, r²SCAN+rVV10 single point with density of states (50 atoms, 48 k-points, 567-point k-mesh for the density of states): 2.4 min on 16 vCPUs (AMD EPYC)."]}}